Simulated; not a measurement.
{"film": "amorphous InGaZnO₄", "defect": "one added H", "method": "Plane-wave PAW DFT in VASP 6.6.1, with the potentials In_d, Ga_d_GW, Zn, O and H, at 450 eV, in a periodic amorphous cell of about 72 metal atoms, made self-consistent at the one k-point (¼, ¼, ¼). Each run begins with a rough one in PBEsol, which in a charged cell gives a BRMIX warning, as it starts from neutral atoms. Every run is a single point at a structure that r²SCAN relaxed in our DFT code, in a cell that a learned potential had quenched. A defect's structure is a minimum from a search about one site. It needn't be the lowest there, nor its charge the stable one. The cell has one defect for about 100 O, and a uniform background cancels any charge. Its O are matched to the perfect film's by the least movement, which also names any vacant site, and a distance from the defect is from the nearest of that site and its H. r²SCAN and LAK are meta-GGAs, and HSE06 is a screened hybrid. A shift is a core electron's binding energy, as XPS sees it, less its element's mean in the perfect cell. An initial-state shift has no hole, and is that of the depth of r²SCAN's 1s level, for the metals too. A shift with the hole comes from the cost in total energy of taking an electron from one atom's O 1s, In 3d, Ga 2p or Zn 2p shell and out of the cell, while the valence electrons relax, without spin, and the atoms and the other core electrons are held. That cost less the 1s level's depth is set against its mean over eight O, or two atoms of that metal, drawn at random from the perfect cell, and the difference is added to the initial-state shift. A defect's cell is aligned with the perfect one on the levels of the half of the atoms that lie furthest from the defect. The atoms described are any hydroxyl's O, the nearest metal to any H on metal and, where electrons are trapped, the nearby metal or pair of metals whose spheres gain most s electrons in r²SCAN. Beside an H, those must also match the metals that hold the electrons in our DFT code. If that leaves no O or no metal, the most changed one is added, which is that within 4 Å whose 1s level the defect moves most, up or down. In, Ga and Zn count as bonded to O within 2.65, 2.35 and 2.5 Å, and to H within 2.45, 2.2 and 2.25, and H to O within 1.3.", "film's_making": "The film is modelled by 8 cubic, periodic and stoichiometric cells of 168 atoms, with no surface and no hydrogen of their own. A learned potential cooled each from a melt, at 10 K/ps from 1,900 to 700 K, at no pressure. r²SCAN relaxed the cells to zero pressure, though a cube keeps a shear stress of about 1 GPa, and aged them: it put a vacancy (neutral, and +2) or a proton at each O, or a hydride beside each metal atom, relaxed, undid that and relaxed again, and kept any form that was over 0.04 eV lower with no O–O or metal–metal bond. A wider search can still find lower ones. A sputtered or ALD film isn't made so, and its structure may differ.", "known_errors": "An initial-state shift can have the wrong sign beside a defect: in our first 450 or so defects, r²SCAN's hole added 0.4 to 1.0 eV at a hydroxyl, and took 0.3 to 1.0 eV from a metal with trapped electrons, 0.2 ± 0.1 from a hydride's metal and 0.1 ± 0.2 from an O beside a vacancy. Beside a charged defect that was alone, with no free carriers, the shifts would be roughly 0.2 eV higher for each positive charge and lower for each negative one, which can be 100% of them, and that isn't added. The few drawn atoms leave the zero of the shifts with a hole unsure by about 0.04 eV, or 8% of a shift of 0.5 eV. In five defects' cells, a cutoff of 600 eV or four k-points moved r²SCAN's shifts by at most 0.01 eV, or 2% of their mean size. Between gases, such shifts were within about 5% of those of PySCF with all electrons, though each metal had only two or three gases. No larger cell was tried, and no second code has repeated a film.", "lab_check": "Against hydroxyls' measured O 1s shifts in eight crystalline hydroxides and oxyhydroxides, r²SCAN's were 14% (0.16 eV) off on average, mostly too small, which passes our bar of 25%. LAK's and HSE06's were 12% off. In amorphous InGaZnO₄, ZnGa₂O₄ and ZnAl₂O₄, seven separations of O 1s from a metal's line, less the same in that metal's own oxide, were 92% (0.23 eV) off in r²SCAN, which misses that bar, though the sources themselves scatter by 0.1 to 0.3 eV. The shifts of metal–metal bonds in GaSe and InSe had the right sign and were 33% too small, but are too few for a test. No shift at a vacancy or a hydride was checked.", "series": "XPS shifts: added H atoms in amorphous InGaZnO₄", "cell": {"name": "cell 4, site 130", "atoms_with_no_defect": "In24 Ga24 Zn24 O96", "side_Å": 12.96, "film's_density_g/cm³": 5.84}, "charge": "−1", "hydrogen_is": "a hydroxyl", "atoms_within_4_Å_of_the_defect_or_described_below,_by_their_numbers_in_this_cell,_xyz_in_Å": "H 168: 0.00 0.00 0.00; O 107: 0.87 0.44 0.21; O 120: -1.49 -0.83 -0.13; Zn 59: -2.13 0.98 -0.50; Zn 70: 1.03 0.06 2.27; Zn 55: 1.49 1.94 -0.90; In 3: 2.40 -0.95 -0.47; Ga 29: -1.82 -1.38 1.60; O 161: 1.10 -1.53 -2.23; O 130: -0.81 -0.37 2.82; In 15: -1.02 -2.26 -1.74; O 144: 1.86 -1.83 1.53; O 152: 0.03 -3.29 -0.23; O 99: -2.06 1.16 -2.50; O 115: 3.08 0.91 -1.56; O 124: 0.42 2.97 -2.04; Ga 32: -1.97 3.00 0.68; O 166: 2.15 1.71 2.56; In 19: 0.55 -3.52 1.81", "about_this_form": ["In r²SCAN this form's highest filled level lies over the conduction edge or within 0.3 eV of it, so in a larger cell the band may take its electrons.", "Its H is bonded as at charge +1, and metals nearby trap the two further electrons. Except in Ga-rich films with no In, such forms nearly always lie over their site's form at +1 in HSE06, even with the Fermi level at the conduction edge."], "atoms": [{"line": "O 1s of atom 107", "is": "a hydroxyl's O", "neighbours_(and_how_many_O_each_metal_has)": "Zn at 1.97 Å (4 O), Zn at 2.10 Å (5 O), In at 2.18 Å (6 O); H at 0.993 Å", "from_the_defect_Å": 0.99, "in_the_perfect_film": "Zn at 1.87 Å (3 O), Zn at 1.96 Å (4 O), Zn at 2.13 Å (5 O), In at 2.18 Å (6 O)", "moved_from_there_Å": 0.21, "initial-state_shift_in_r²SCAN_eV": 0.94, "of_which_the_change_from_the_perfect_film_eV": 0.61, "shift_with_the_hole_eV": {"r²SCAN": 1.44, "LAK": 1.54, "HSE06": 1.44}}, {"line": "Ga 2p of atom 32", "is": "a metal with a share of the trapped electrons", "neighbours": "O at 1.86, 1.87 and 1.99 Å; nearest metal Zn at 2.34 Å", "from_the_defect_Å": 3.66, "in_the_perfect_film": "O at 1.81, 1.82, 1.87 and 1.88 Å; nearest metal In at 3.01 Å", "moved_from_there_Å": 0.42, "s_electrons_gained_in_r²SCAN": 0.12, "initial-state_shift_in_r²SCAN_eV": -0.23, "of_which_the_change_from_the_perfect_film_eV": -0.26, "shift_with_the_hole_eV": {"r²SCAN": -0.73, "LAK": -0.78, "HSE06": -0.8}}, {"line": "Zn 2p of atom 59", "is": "a metal with a share of the trapped electrons", "neighbours": "O at 1.96, 2.02 and 2.05 Å; nearest metal Ga at 2.34 Å", "from_the_defect_Å": 2.4, "in_the_perfect_film": "O at 1.87, 1.90 and 1.91 Å; nearest metal Zn at 2.94 Å", "moved_from_there_Å": 1.29, "s_electrons_gained_in_r²SCAN": 0.06, "initial-state_shift_in_r²SCAN_eV": 0.42, "of_which_the_change_from_the_perfect_film_eV": -0.38, "shift_with_the_hole_eV": {"r²SCAN": -0.35, "LAK": -0.43, "HSE06": -0.46}}], "other_atoms_within_4_Å": {"columns": "the atom (and its neighbours), its distance from the defect in Å, its initial-state shift in r²SCAN, and the change in that from the perfect film, in eV", "rows": ["O 120 (InGaZn, was In2GaZn) 1.71 0.23 -0.14", "Zn 70 (5 O) 2.49 -0.31 0.11", "Zn 55 (4 O) 2.61 -0.10 0.15", "In 3 (6 O) 2.63 0.33 0.10", "Ga 29 (4 O) 2.79 -0.10 0.01", "O 161 (In3Ga) 2.92 0.02 -0.05", "O 130 (Ga2Zn) 2.96 -0.49 0.07", "In 15 (6 O) 3.02 -0.19 -0.06", "O 144 (In2GaZn) 3.03 -0.04 -0.06", "O 152 (In3) 3.30 -0.91 -0.03", "O 99 (GaZn3, was GaZn2) 3.44 -0.05 -0.42", "O 115 (InZn3) 3.57 -0.03 0.09", "O 124 (Ga2Zn) 3.63 0.00 0.09", "O 166 (InGaZn) 3.75 -0.25 -0.07", "In 19 (5 O) 3.99 -0.15 0.08"]}, "initial-state_shifts_in_r²SCAN_of_the_cell's_95_O_other_than_a_hydroxyl's": {"mean_change_from_the_perfect_film_of_the_9_within_4_Å_eV": -0.06, "greatest_eV": {"here": 1.2, "at_the_same_sites_in_the_perfect_film": 1.13}, "number_over_+0.8_eV": {"here": 1, "at_the_same_sites_in_the_perfect_film": 1}}, "rough_addition_to_the_shifts_beside_the_defect_if_it_were_alone,_with_no_background_or_free_carriers,_as_a_point_charge_in_the_film's_calculated_static_permittivity_eV": -0.2, "mean_seconds_for_one_hole_on_16_vCPUs,_with_the_last_two_starting_from_r²SCAN's_orbitals": {"the start in PBEsol": 283, "r²SCAN": 481, "LAK": 583, "HSE06": 2772}, "run_times": ["r²SCAN ground state, with core levels and field gradients, in VASP, 2 runs (168 to 169 atoms): 486 to 1,881 s each on 16 vCPUs (AMD EPYC, Intel Xeon).", "single points with a core hole in r²SCAN, then LAK, then HSE06, in VASP, 3 runs (169 atoms): 3,552 to 4,793 s each on 16 vCPUs (AMD EPYC, Intel Xeon).", "LAK ground state, with core levels and field gradients, in VASP (169 atoms): 973 s on 16 vCPUs (AMD EPYC).", "HSE06 ground state, with core levels and field gradients, in VASP (169 atoms): 2,700 s on 16 vCPUs (AMD EPYC)."]}